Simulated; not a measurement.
{"formula": "Tm2Ru2O7", "space_group": "Fd-3m", "property": "Bader charges", "method": {"name": "r²SCAN, with Bader's analysis of the density", "program": "our DFT code", "known_error": "In our tests on ten compounds of lanthanides with 4f in the core, our DFT code's charge on the lanthanide was 0.03 to 0.08 e higher than VASP's, and no other element's differed by more."}, "notes": ["Sites are numbered by element in the order of the structure's list, and are given only where an element's atoms differ by 0.05 e or more.", "A Bader charge is not an oxidation state: in a salt it's usually smaller, and in an alloy it also counts how the atoms share the space.", "Our own script averages the atoms' charges, and gives any maximum of the density on a bond between two like atoms of a non-metal or metalloid to those atoms.", "The remaining notes are on the crystal's structure and ground state.", "Tm is calculated as trivalent, with its 4f electrons held in the core, so their moment and levels are left out. Its PAW file is pslibrary's, regenerated with an added f projector that was set by agreement with VASP.", "Tm's empty 4f level may really lie below the conduction band, and narrow the gap.", "r²SCAN can choose the wrong magnetic order, or give one to a crystal that really has none."], "caution": "The crystal's structure or ground state is in some doubt; see the notes after the results.", "values": {"mean_charges_e": {"Tm": 2.24, "Ru": 1.9, "O": -1.18}, "charges_of_unlike_sites_e": {"O1": -1.43, "O2": -1.14}, "mean_basin_volumes_Å3": {"Tm": 11.9, "Ru": 11.0, "O": 11.6}}, "structure": {"origin_choice": 2, "cell": {"a": 10.048}, "sites": [["Tm", "16c", 0, 0, 0], ["Ru", "16d", 0.5, 0.5, 0.5], ["O", "8a", 0.125, 0.125, 0.125], ["O", "48f", 0.4109, 0.125, 0.125]], "relaxed_in": "r²SCAN", "starting_structure": "a calculated one from the Materials Project"}, "ground_state": {"method": "r²SCAN", "program": "our DFT code", "energy_above_hull_meV_per_atom": 0, "magnetic_order_without_4f_moments": "antiferromagnetic", "kind_of_order_is_decided_in_this_method": false}, "notes_on_the_results": {"notes": ["The remaining notes are on the crystal's structure and ground state.", "The magnetic order is undecided, since the states that were compared may fill their orbitals differently.", "In its magnetic order, a distortion shifts atoms by up to 0.02 Å, which is averaged out in the structure that is given.", "Without a U, the gap in r²SCAN of a compound with moments on an open d shell can be several times too narrow.", "The ground state leaves out spin–orbit coupling, which is strong on Ru, and can change or remove the moments, and with them the order and any gap."]}, "run_times": {"this_property": ["Our DFT code, r²SCAN single point with Bader charges (44 atoms, 72 k-points, spin-polarised): 1.7 min on 16 vCPUs (AMD EPYC)."]}}